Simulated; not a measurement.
{"material": "amorphous Co₇₃B₂₂Sc₅", "nominal_atomic_percent": {"B": 22.0, "Co": 73.0, "Sc": 5.0}, "how_its_cells_were_made": "The learned potential PET-OMat-S 1.0 cooled 4 melts of about 100 atoms (starting temperature 2400 to 2600 K) at 67 to 72 K/ps, with its pressure corrected to DFT's, to 45% of their starting temperature, and then to 300 K in a few ps. VASP, in r²SCAN at one k-point, with collinear spin from a ferromagnetic start, then relaxed each glass's atoms and volume at 0 K. So fast a quench leaves more disorder than a real glass has, and the composition may really crystallise or unmix.", "cell": "Number 2 of 4. One cell's values scatter about the glass's.", "atoms_in_the_cell": {"B": 22, "Co": 73, "Sc": 5}, "structure": {"method": "A learned potential's quench, relaxed in r²SCAN by VASP.", "cubic_cell_side_angstrom": 10.058, "positions_angstrom": {"B": [[7.96, 1.99, 1.94], [2.69, 3.44, 0.85], [9.89, 4.57, 2.79], [5.42, 6.75, 9.29], [1.0, 7.75, 5.59], [8.47, 1.45, 4.58], [8.55, 6.67, 9.91], [7.51, 8.43, 7.33], [5.67, 8.98, 1.6], [7.17, 8.83, 2.59], [6.97, 7.27, 8.72], [4.8, 7.28, 5.29], [8.95, 3.05, 5.24], [3.5, 1.33, 9.11], [7.38, 3.27, 8.1], [2.89, 4.25, 3.68], [2.62, 1.36, 6.19], [3.6, 8.73, 7.57], [7.8, 5.91, 1.18], [9.91, 0.5, 7.15], [6.14, 3.66, 9.35], [8.5, 8.43, 3.78]], "Co": [[6.58, 8.3, 4.9], [6.02, 2.97, 1.52], [2.68, 9.51, 9.35], [3.88, 0.58, 7.42], [8.04, 4.13, 1.94], [2.11, 3.38, 9.01], [9.36, 2.66, 3.29], [2.88, 7.25, 6.28], [8.26, 0.16, 0.63], [3.59, 7.13, 8.63], [1.57, 3.47, 2.46], [8.47, 7.08, 5.54], [9.88, 5.73, 1.2], [8.65, 0.25, 2.99], [4.78, 1.69, 5.49], [1.63, 1.44, 7.96], [6.4, 5.32, 8.04], [2.53, 7.96, 3.95], [4.63, 3.91, 4.67], [4.37, 2.76, 10.05], [5.59, 7.59, 7.17], [0.46, 6.05, 6.42], [2.36, 2.7, 4.83], [2.58, 9.63, 2.15], [1.78, 9.45, 6.61], [7.68, 6.68, 3.07], [2.48, 4.97, 5.56], [4.36, 0.4, 0.93], [6.38, 0.76, 2.07], [9.67, 8.52, 7.07], [3.94, 6.03, 4.04], [9.03, 8.04, 1.61], [0.17, 4.86, 8.64], [4.25, 9.16, 5.6], [0.17, 0.13, 9.13], [0.01, 6.72, 3.84], [2.57, 0.3, 4.47], [5.96, 5.2, 0.63], [8.46, 4.46, 6.66], [8.45, 9.74, 5.54], [2.01, 5.38, 0.41], [6.72, 7.55, 0.77], [6.5, 0.55, 4.38], [4.15, 4.92, 9.25], [8.29, 4.8, 4.3], [7.7, 1.96, 6.37], [1.06, 1.21, 2.99], [4.65, 9.48, 3.32], [8.05, 0.39, 8.07], [4.47, 5.46, 6.66], [9.36, 2.48, 8.07], [6.89, 2.8, 3.9], [0.45, 9.84, 1.28], [1.03, 3.51, 6.84], [5.71, 2.0, 8.01], [5.49, 7.32, 3.07], [8.47, 8.5, 9.24], [6.11, 3.64, 6.33], [8.15, 4.58, 9.56], [0.49, 4.26, 4.68], [6.18, 10.01, 6.65], [1.84, 5.77, 2.86], [3.58, 3.14, 7.13], [6.4, 5.86, 5.3], [2.18, 1.48, 0.59], [7.47, 2.16, 9.91], [1.25, 7.73, 1.83], [0.39, 9.15, 4.24], [3.93, 4.58, 1.95], [2.31, 5.39, 7.83], [8.62, 6.48, 7.87], [0.31, 1.51, 5.51], [6.04, 4.89, 3.06]], "Sc": [[5.65, 9.4, 9.16], [9.97, 2.73, 0.58], [0.91, 7.48, 9.11], [3.91, 2.05, 2.84], [3.83, 7.32, 1.11]]}}, "density": {"method": "The volume that VASP's r²SCAN gave after the learned potential's quench.", "known_error": "Against 31 measured amorphous metals it was 3% high on average, and its root-mean-square error in a change was 9%.", "g_per_cm3": 7.78}}